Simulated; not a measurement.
{"formula": "HoCuP2", "space_group": "P4/nmm", "property": "orbital make-up of the electronic states", "method": {"name": "r²SCAN, with Löwdin's projections of the states", "program": "our DFT code", "known_error": "In our tests on 61 crystals, our DFT code and VASP agreed within 0.05 eV on a centre and 1 point on a share nine times in ten, but another choice of orbitals often changes a share by 10 to 60% of itself, and typically moves a centre by 0.1 eV, or by 0.3 for an early metal's d and 0.7 for a metal's p."}, "notes": ["Our DFT code projects the states on free atoms' orbitals, made orthogonal by Löwdin's method, and our own script averages over energy, so counts and shares are approximate.", "A shell's centre is the mean energy of the middle 80% of its filled states, over all its element's atoms, and its marks are the means around their 10% and 90% points. Its count includes its share of the bonds, so a formally empty shell has one too.", "Energies are from the Fermi level, and states are counted down to −12 eV, or −17 for Ho 5d and P 3p. A shell may have gaps between its marks, so its centre is a mean and needn't be a level. Weight in a distant band can pull a mark far out, and the centre too.", "Densities of states are of both spins, and are converged to about 5%, except beside narrow peaks and in dips. Those at the Fermi level are averaged over about 0.1 eV, so beside a steep edge they take in its tail.", "The rest of the states lies in shells that aren't named, such as most elements' outer s, or in no orbital, as between the atoms. Most metals' empty p shells aren't projected on, so their neighbours' counts and shares take in part of that weight.", "The d shell of Ho is wide enough to take in part of the neighbours' states, so its weight in the filled states and at the Fermi level can be too high.", "The remaining notes are on the crystal's structure and ground state.", "A real form can lie above another if it is made at high pressure or temperature. DFT can also misrank two forms, as r²SCAN puts rutile above anatase, and hcp Co above bcc.", "Ho is calculated as trivalent, with its 4f electrons held in the core, so their moment and levels are left out. Its PAW file is pslibrary's, regenerated with an added f projector that was set by agreement with VASP."], "caution": "The crystal's structure or ground state is in some doubt; see the notes after the results.", "values": {"filled_shells": {"Ho 5d": {"electrons_per_atom": 2.3, "centre_eV": null, "lower_mark_eV": null, "upper_mark_eV": -0.9}, "Cu 3d": {"electrons_per_atom": 9.7, "centre_eV": -3.38, "lower_mark_eV": -4.9, "upper_mark_eV": -1.7}, "P 3p": {"electrons_per_atom": 3.7, "centre_eV": -3.52, "lower_mark_eV": -6.6, "upper_mark_eV": -0.9}}, "states_at_the_fermi_level_per_eV_per_atom": 0.21, "mean_states_per_eV_per_atom_in_ranges_from_the_fermi_level": {"−1.5 to 0 eV": 0.47, "−0.3 to 0 eV": 0.19, "0 to 0.3 eV": 0.18, "0 to 1.5 eV": 0.15}, "shares_at_the_fermi_level_percent": {"P 3p": 59, "Ho 5d": 17, "Cu 3d": 13, "the rest": 11}, "states_at_the_fermi_level_per_eV_per_atom_of_its_element": {"Ho 5d": 0.14, "Cu 3d": 0.11, "P 3p": 0.25}}, "structure": {"origin_choice": 2, "cell": {"a": 3.696, "c": 9.693}, "sites": [["Ho", "2c", 0.25, 0.25, 0.2689], ["Cu", "2a", 0.75, 0.25, 0], ["P", "2b", 0.75, 0.25, 0.5], ["P", "2c", 0.25, 0.25, 0.8456]], "relaxed_in": "r²SCAN", "starting_structure": "a calculated one from the Materials Project"}, "ground_state": {"method": "r²SCAN", "program": "our DFT code", "energy_above_hull_meV_per_atom": 22, "magnetic_order_without_4f_moments": "none"}, "notes_on_the_results": {"notes": ["Part of Ho 5d lies far down, among the s bands, which pull its lower mark down to −10.4 eV, and can pull its centre too, which comes out at −3.62 eV, so neither is given as a value.", "Within 1.5 eV of the Fermi level the density of states, per eV and atom and averaged over about 0.1 eV, is highest (0.72) at the lower end of that range. Within 1.5 eV of the Fermi level it is lowest (0.10) at +0.65 eV.", "The remaining notes are on the crystal's structure and ground state.", "Another structure of this formula, one built by analogy in space group Pnma, lies 15 meV per atom below the crystal."]}, "run_times": {"this_property": ["Our DFT code, r²SCAN single point with density of states (8 atoms, 400 k-points, 2,268-point k-mesh for the density of states): 12 s on 16 vCPUs (AMD EPYC)."]}}